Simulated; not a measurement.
{"formula": "ZrSi2", "space_group": "Cmcm", "property": "relaxed structure and ground state", "method": {"name": "BLYP", "program": "dft", "in_general": "The crystal is relaxed with density functional theory in a plane-wave PAW code, using BLYP, a GGA functional, with spin. DFT starts from a learned potential's guess (PET-MAD or PET-OMat) where that lies near the starting structure, and from the starting structure too where the guess goes far. A few collinear magnetic orders are tried wherever a moment survives, and the relaxation keeps the starting symmetry unless such an order lowers it. All this is at 0 K, for perfectly ordered crystals, without zero-point energy, spin–orbit coupling, a Hubbard U or long-range dispersion forces."}, "structure": {"cell": {"a": 3.756, "b": 15.31, "c": 3.71}, "sites": [["Zr", "4c", 0, 0.1076, 0.25], ["Si", "4c", 0, 0.4488, 0.25], ["Si", "4c", 0, 0.7496, 0.25]], "relaxed_in": "BLYP", "starting_structure": "a measured one from the Crystallography Open Database", "before_relaxation": {"space_group": "Cmcm", "cell": {"a": 3.706, "b": 14.735, "c": 3.672}, "sites": [["Zr", "4c", 0, 0.1054, 0.25], ["Si", "4c", 0, 0.4478, 0.25], ["Si", "4c", 0, 0.7504, 0.25]]}}, "values": {"volume_Å3_per_atom": 17.78, "density_g_per_cm3": 4.59, "formation_energy_eV_per_atom": -0.421, "band_gap_eV": 0.0, "magnetic_order": "none"}, "measured": ["Measured at an unlisted temperature: a = 3.706 Å, b = 14.735 Å and c = 3.672 Å (Zatorska et al., Journal of Alloys and Compounds 346, 154, 2002; COD 1532424). The relaxed volume is 6.4% larger. In the measured cell, the relaxed fractional coordinates put every atom within 0.04 Å of its measured place."], "notes_on_the_results": {"notes": ["Relaxed ZrSi₂: space group Cmcm, 6 atoms in the primitive cell, 17.78 Å³ per atom, 4.59 g/cm³", "Neighbours: Zr has 10 Si (4 at 2.78, 4 at 2.87 and 2 at 3.07 Å). Si1 has 2 Si at 2.43 Å (100° apart) and 6 Zr (4 at 2.78 and 2 at 3.07 Å). Si2 has 4 Si at 2.64 Å and 4 Zr at 2.87 Å. The shortest Zr–Zr distance is 3.71 Å.", "Formation energy: −0.421 eV per atom, from hcp Zr (space group P6_3/mmc) and Si (space group Fd-3m).", "Magnetism: no moments. No lower state came from starting with parallel spins.", "Band gap (BLYP): none, so it is a metal. Its electrons could fill whole bands, but these overlap the next by at least 0.79 eV. The density of states at the Fermi level, averaged over about 0.1 eV, is 0.26 per eV per atom."]}, "run_times": {"this_calculation": ["BLYP single point, 5 runs (6 atoms): from 2 s (320 k-points, light settings) to 11 s (320 k-points, spin-polarised, light settings) on 4 vCPUs, summing to 30 s.", "BLYP relaxation (6 atoms, 384 k-points, 7 steps): 14 s on 4 vCPUs (AMD EPYC).", "BLYP relaxation (6 atoms, 800 k-points, 4 steps): 11 s on 16 vCPUs (Intel Xeon).", "BLYP single point with band energies (6 atoms, 432 k-points, bands at 330 k-points): 8 s on 4 vCPUs (AMD EPYC).", "Together these used 6.4 vCPU-minutes."]}}